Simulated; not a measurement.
{"formula": "BaMo2O2(P2O7)2", "space_group": "P2_1/c", "property": "electronic permittivity and Born charges", "method": {"name": "HSE06 perturbation theory, with the ions held, on the structure from r²SCAN+U (U = 2.7 eV on Mo), in its magnetic order", "program": "dft", "known_error": "In our tests of HSE06 on 15 magnetic insulators, beside four in which it gave no value or didn't finish, the electronic permittivity was typically 6% from the measured one, and no crystal's mean error was much over 10%, except in two compounds of Eu, whose values were 20 and 51% too high, but no tested crystal had a moment on a 4d or 5d metal."}, "notes": ["The indices and the reflectance, at normal incidence, hold well below the gap and above the vibrations, and the polarisability is by Clausius and Mossotti's relation. A single permittivity is a mean over directions, and the single index and the reflectance follow from the mean electronic permittivity. The principal indices are listed lowest first, and the birefringence is their spread.", "Tensors have x along a and y in the plane of a and b, and a Born tensor is that of the atom at its site's listed position, with a row for each direction of the field. An element's sites are numbered in the structure's order.", "The structure's stability wasn't tested in HSE06.", "The remaining notes are on the crystal's structure and ground state.", "The gap in r²SCAN+U may be too narrow, but a U on Mo or W can also open a gap in a crystal that is really a metal.", "r²SCAN+U can choose the wrong magnetic order, or give one to a crystal that really has none.", "A U can give moments to a compound with one d electron that really has none, as it does the metal SrVO₃, and VO₂, whose ions really pair."], "values": {"electronic_permittivity": 3.07, "refractive_index": 1.75, "principal_refractive_indices": [1.731, 1.751, 1.771], "birefringence": 0.041, "reflectance_below_the_gap": 0.075, "electronic_polarisability_Å3_per_formula_unit": 29.8, "electronic_permittivity_tensor": [[3.14, 0, -0.02], [0, 3.07, 0], [-0.02, 0, 3.0]], "born_charges_e": [{"site": "Ba", "mean": 3.02, "tensor": [[2.99, -0.03, -0.15], [-0.21, 3.03, -0.39], [0.04, -0.14, 3.04]]}, {"site": "Mo", "mean": 5.26, "tensor": [[5.62, -0.13, -0.14], [0.03, 5.35, 0.51], [0.22, 0.9, 4.79]]}, {"site": "P1", "mean": 3.93, "tensor": [[4.21, -0.54, 0.66], [-0.8, 3.85, -0.94], [0.36, -0.23, 3.74]]}, {"site": "P2", "mean": 4.22, "tensor": [[4.23, -0.29, -0.11], [-0.38, 4.01, -0.72], [-1.21, -0.01, 4.42]]}, {"site": "O1", "mean": -2.07, "tensor": [[-3.05, -0.75, -0.12], [-0.95, -1.57, -0.38], [0.01, -0.27, -1.58]]}, {"site": "O2", "mean": -1.58, "tensor": [[-1.52, -0.42, 0.13], [-0.36, -1.93, 0.52], [0.04, 0.3, -1.3]]}, {"site": "O3", "mean": -1.74, "tensor": [[-1.31, -0.09, -0.64], [-0.11, -1.22, 0.01], [-0.5, 0.11, -2.68]]}, {"site": "O4", "mean": -2.1, "tensor": [[-1.91, -1.38, -0.78], [-1.41, -2.89, -1.04], [-0.64, -1.03, -1.5]]}, {"site": "O5", "mean": -2.06, "tensor": [[-1.98, 0.74, 1.17], [0.67, -1.47, -0.49], [1.33, -0.67, -2.74]]}, {"site": "O6", "mean": -1.48, "tensor": [[-2.21, -0.83, -0.8], [-0.78, -1.16, -0.43], [-0.71, -0.32, -1.06]]}, {"site": "O7", "mean": -1.95, "tensor": [[-2.05, -0.8, 1.01], [-0.75, -1.56, 0.78], [1.27, 0.84, -2.24]]}, {"site": "O8", "mean": -1.94, "tensor": [[-1.53, 1.11, -0.31], [1.04, -2.91, 0.77], [-0.21, 0.71, -1.38]]}]}, "structure": {"cell": {"a": 8.039, "b": 7.931, "c": 12.33, "beta": 128.98}, "sites": [["Ba", "2a", 0, 0, 0], ["Mo", "4e", 0.3845, 0.2226, 0.8386], ["P", "4e", 0.0355, 0.6022, 0.2108], ["P", "4e", 0.3455, 0.091, 0.567], ["O", "4e", 0.0889, 0.1437, 0.2361], ["O", "4e", 0.1114, 0.7484, 0.178], ["O", "4e", 0.139, -0.001, 0.4356], ["O", "4e", 0.2052, 0.0279, 0.8113], ["O", "4e", 0.2782, 0.1939, 0.6391], ["O", "4e", 0.3806, 0.6235, 0.5803], ["O", "4e", 0.4245, 0.2118, 0.5124], ["O", "4e", 0.4954, 0.0445, 0.3366]], "relaxed_in": "r²SCAN+U (U = 2.7 eV on Mo)", "starting_structure": "a calculated one from the Materials Project"}, "ground_state": {"method": "r²SCAN+U", "program": "dft", "energy_above_hull_meV_per_atom": 0, "magnetic_order": "antiferromagnetic"}, "notes_on_the_results": {"notes": ["The remaining notes are on the crystal's structure and ground state.", "Another structure of this formula, a measured one (COD 1001448) in space group P2_1/c too but with its atoms arranged differently, lies 6 meV per atom above the crystal."]}, "run_times": {"this_property": ["HSE06 single point (46 atoms, 8 k-points, spin-polarised): 9.4 min on 16 vCPUs (AMD EPYC).", "HSE06 DFPT permittivity and Born charges with their ground state (46 atoms, 8 k-points, spin-polarised): 39 min on 32 vCPUs (AMD EPYC).", "Together these used 24 vCPU-hours."]}}